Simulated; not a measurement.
{"formula": "WB2", "space_group": "Pmmn", "property": "optical response and colour of a metal", "method": {"name": "r²SCAN", "program": "dft", "known_error": "In our tests on 21 metals, its reflectance near 633 nm missed the measured one by 4 percentage points in the median, but by 19 to 28 in copper, TiN and AuAl₂, and in an earlier test by 38 in VN."}, "notes": ["The spectrum is that of independent particles, without local fields or spin–orbit coupling. The free electrons' damping isn't calculated, but taken as 0.1 eV. The transitions between bands are smeared by 0.1 eV, and their lifetimes, which would smooth peaks and dips, are left out.", "A reflectance is a flat surface's at normal incidence, and the colour is that of its mirror reflection in daylight. They and ε are means over polarisations. The film is free-standing and has that mean ε, and the sunlight is AM1.5G. The sphere is far smaller than the wavelength, and a value for a range is a mean over photon energy.", "The lowest plasmon is taken as the first energy at which ε₁ rises through zero with an ε₂ under 2, or under 5 if that zero is sharp."], "structure": {"origin_choice": 2, "cell": {"a": 2.917, "b": 4.649, "c": 4.214}, "sites": [["W", "2a", 0.25, 0.25, 0.1211], ["B", "4e", 0.25, 0.0573, 0.6157]], "relaxed_in": "r²SCAN", "starting_structure": "a calculated one from the Open Quantum Materials Database"}, "values": {"unscreened_plasma_energy_of_free_electrons_eV": 4.49, "least_unscreened_plasma_energy_over_polarisations_eV": 4.03, "polarisation_of_plasmon_and_onset": "along b", "lowest_plasmon_eV": null, "interband_onset_eV": null, "reflectance_percent": {"450 nm": 46, "550 nm": 48, "633 nm": 49, "650 nm": 49}, "permittivity_at_633_nm": {"ε1": 8.3, "ε2": 20}, "interband_ε2": {"0.5 eV": 23, "0.75 eV": 25, "1 eV": 24, "1.25 eV": 20, "1.5 eV": 20, "2 eV": 20, "3 eV": 16, "5 eV": 13}, "colour_CIELAB": {"L*": 75, "a*": 1, "b*": 2, "C*": 2}, "sunlight_absorbed_by_an_opaque_piece_percent": 48, "daylight_through_a_10_nm_film_percent": 24, "width_of_hyperbolic_range_eV": 0.0, "absorption_of_a_small_sphere_in_water_um2_per_um3": {"400 to 700 nm": 12, "700 to 1350 nm": 5.5}, "mean_interband_ε2_from_800_to_2500_nm": 23}, "ground_state": {"method": "r²SCAN", "program": "dft", "energy_above_hull_meV_per_atom": 13, "magnetic_order": "none"}, "notes_on_the_results": {"notes": ["The free electrons' plasma energy is 4.49 eV (4.0 along a, 5.0 along b and 4.4 along c). The plasmon is given for light polarised along b, where the crystal conducts best. That polarisation's ε₁ first rises through zero at 1.03 eV, but with an ε₂ of 24 that is too damped to count as a plasmon. That polarisation has no plasmon up to 24 eV.", "Up to 8 eV, the mean ε₂ of the transitions between bands has a local peak of 26 at 0.7 eV. For light polarised along b, the ε₂ of the transitions between bands is already over 1 at 0.3 eV, the lowest energy that is looked at, so no onset is given.", "At 633 nm, depending on the polarisation, it reflects 44% along a, 52% along b and 51% along c, a contrast of 7 points by the unrounded values.", "The absorption of a small sphere of it in water has no strong, clear peak between 0.5 and 5 eV, but rises to 35 μm² per μm³ by 5 eV. The sphere's plasmon needs ε₁ near −3.5 and a small ε₂.", "From 5.04 eV to 7.45 eV, ε₁ is negative for one polarisation and positive for another, and that is the widest of several such stretches. But to count as hyperbolic it has to be larger in size than ε₂ in both, and no such range is 0.05 eV wide. Within that stretch it comes nearest at 7.00 eV, where ε is 2.8 + 8.3i along a, 2.0 + 10i along b and −4.0 + 9.8i along c.", "The remaining notes are on the crystal's structure and ground state.", "The crystal lies 13 meV per atom above another structure of this formula, one from our own calculations in space group P6_3/mmc."]}, "run_times": {"this_property": ["r²SCAN single point with independent-particle optics (6 atoms, 960 k-points, 240-point k-mesh for the optics, 53 bands, k·p interpolation between the k-points): 31 s on 4 vCPUs (AMD EPYC)."]}}